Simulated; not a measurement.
{"formula": "MnRuO4", "space_group": "I4_1md", "property": "relaxed structure and formation energy", "method": {"name": "r²SCAN", "program": "dft", "known_error": "On oxides and halides in our tests, it missed measured formation enthalpies by 0.07 eV per atom and volumes by 1% on average. Its competing phases and elements may have used any of our builds. Put on one zero, their energies agreed within 0.13 meV per atom in nine of ten, but about one magnetic run in fifty ended in another state."}, "notes": ["A learned potential took the relaxation's first steps, and DFT finished it. No distortion of lower symmetry was looked for, except any that an order of spins or orbitals brings, so the crystal may be unstable against one.", "The hull is built from a list of measured and predicted phases of these elements, in the same method. Most of those were relaxed by a learned potential and then loosely by DFT, which in a few left the potential's cell as it was.", "In our tests the cohesive energies of 22 transition metals missed by 0.4 eV per atom on average, and a compound carries its elements' errors in proportion.", "The states at the Fermi level are averaged over about 0.1 eV.", "A label such as O1 counts that element's sites, in the structure's order.", "Without a U, r²SCAN can turn an insulating oxide or halide with moments into a metal.", "The calculation leaves out spin–orbit coupling, which is strong on Ru, and can change or remove the moments, and with them the order and any gap.", "r²SCAN can give a metal moments that are too large, or that the real one lacks, and can choose the wrong order."], "structure": {"cell": {"a": 6.336, "c": 5.91}, "sites": [["Mn", "4a", 0, 0, 0], ["Ru", "4a", 0, 0, 0.4979], ["O", "8b", 0, 0.1982, 0.2388], ["O", "8b", 0, 0.1956, 0.7564]], "relaxed_in": "r²SCAN", "before_relaxation": {"source": "a calculated one from the Alexandria database", "space_group": "I4_1md", "cell": {"a": 6.484, "c": 6.097}, "sites": [["Mn", "4a", 0, 0, 0], ["Ru", "4a", 0, 0, 0.4938], ["O", "8b", 0, 0.1949, 0.2441], ["O", "8b", 0, 0.2007, 0.7397]]}}, "values": {"formation_energy_eV_per_atom": -1.597, "energy_above_hull_meV_per_atom": 4, "cohesive_energy_eV_per_atom": 5.08, "band_gap_eV": 0.0, "states_at_fermi_level_per_eV_per_atom": 0.15, "unenhanced_sommerfeld_coefficient_mJ_per_K2_per_mol_of_atoms": 0.35, "density_g_per_cm3": 6.16, "volume_Å3_per_atom": 9.89, "magnetic_order": "antiferromagnetic", "kind_of_order_is_decided_in_this_method": true, "net_moment_μB_per_formula_unit": 0.0, "dimensions_of_bonding": 3, "is_polar": true, "nearest_neighbours_Å": {"Mn–O": 1.89, "Ru–O": 1.93}, "neighbours": {"Mn": "6 O (2 at 1.89, 2 at 1.90 and 2 at 1.91 Å) [MnO₆ octahedron, angles 81 to 98°]", "Ru": "6 O (2 at 1.93, 2 at 1.97 and 2 at 1.98 Å) [RuO₆ octahedron, angles 78 to 102°]", "O1": "2 Mn at 1.89 and 1.91 Å and 1 Ru at 1.98 Å", "O2": "1 Mn at 1.90 Å and 2 Ru at 1.93 and 1.97 Å"}, "shortest_distances_of_other_pairs_Å": {"Mn–Ru": 2.94, "Mn–Mn": 3.5, "Ru–Ru": 3.5}, "lowest_mixture_of_other_formulas": [{"formula": "MnO2", "space_group": "P4_2/mnm", "share_of_atoms": 0.5, "formation_energy_eV_per_atom": -2.008, "structure_is_from": "the Materials Project"}, {"formula": "RuO2", "space_group": "P4_2/mnm", "share_of_atoms": 0.5, "formation_energy_eV_per_atom": -1.193, "structure_is_from": "the Materials Project"}], "energy_above_that_mixture_meV_per_atom": 4}, "notes_on_the_results": {"notes": ["In r²SCAN+U the crystal comes out ferrimagnetic instead.", "Through its 6 O, Mn shares edges with 2 Ru, and corners with 4 Mn (Mn–O–Mn 134°) and 4 Ru. Through its 6 O, Ru shares edges with 2 Mn, and corners with 4 Mn and 4 Ru (Ru–O–Ru 128°).", "The formation energy is relative to antiferromagnetic δ-Mn (lower in r²SCAN than its usual form), hcp Ru and O₂ molecules.", "Another structure of this formula, one from our own calculations in space group P2_1/c, lies 4 meV per atom below the crystal, which counts as a tie, and has nearly the same volume.", "It has no gap, as the valence and conduction bands overlap, by at least 0.23 eV."]}, "run_times": {"relaxation_and_ground_state": ["The learned potential PET-OMat, first guess at the structure, which DFT may not use (12 atoms): 12 s on 4 vCPUs (AMD EPYC).", "r²SCAN single point, 2 runs (12 atoms, 72 k-points, spin-polarised): 20 to 89 s each on 4 vCPUs (AMD EPYC).", "r²SCAN single point (24 atoms, 108 k-points, spin-polarised, light settings): 83 s on 16 vCPUs (AMD EPYC).", "r²SCAN relaxation, 6 runs (spin-polarised): from 17 s (12 atoms, 7×7×7 k-mesh, 7 steps) to 49 s (24 atoms, 180 k-points, 6 steps) on 16 vCPUs (AMD EPYC), summing to 2.5 min.", "r²SCAN single point, 13 runs (12 atoms, light settings): from 6 s (5×5×5 k-mesh, spin-polarised) to 17 s (192 k-points, spin-polarised) on 4 vCPUs, summing to 2.5 min.", "r²SCAN single point, 13 runs (spin-polarised): from 10 s (24 atoms, 108 k-points, light settings) to 49 s (24 atoms, 360 k-points) on 16 vCPUs (AMD EPYC), summing to 3.4 min.", "r²SCAN single point with band energies, 4 runs (12 atoms, 9×9×9 k-mesh, spin-polarised): from 17 s (bands at 34 k-points) to 49 s (bands at 1,033 k-points) on 16 vCPUs (AMD EPYC), summing to 2.0 min.", "Together these used 2.8 vCPU-hours."]}}